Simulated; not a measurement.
{"formula": "TbMg", "space_group": "Pm-3m", "property": "orbital make-up of the electronic states", "method": {"name": "r²SCAN, with Löwdin's projections of the states", "program": "our DFT code", "known_error": "In our tests on 61 crystals, our DFT code and VASP agreed within 0.05 eV on a centre and 1 point on a share nine times in ten, but another choice of orbitals often changes a share by 10 to 60% of itself, and typically moves a centre by 0.1 eV, or by 0.3 for an early metal's d and 0.7 for a metal's p."}, "notes": ["Our DFT code projects the states on free atoms' orbitals, made orthogonal by Löwdin's method, and our own script averages over energy, so counts and shares are approximate.", "A shell's centre is the mean energy of the middle 80% of its filled states, over all its element's atoms, and its marks are the means around their 10% and 90% points. Its count includes its share of the bonds, so a formally empty shell has one too.", "Energies are from the Fermi level, and states are counted down to −17 eV. A shell may have gaps between its marks, so its centre is a mean and needn't be a level. Weight in a distant band can pull a mark far out, and the centre too.", "Densities of states are of both spins, and are converged to about 5%, except beside narrow peaks and in dips. Those at the Fermi level are averaged over about 0.1 eV, so beside a steep edge they take in its tail.", "The rest of the states lies in shells that aren't named, such as most elements' outer s, or in no orbital, as between the atoms. Most metals' empty p shells aren't projected on, so their neighbours' counts and shares take in part of that weight.", "The d shell of Tb is wide enough to take in part of the neighbours' states, so its weight in the filled states and at the Fermi level can be too high.", "The remaining notes are on the crystal's structure and ground state.", "Tb is calculated as trivalent, with its 4f electrons held in the core, so their moment and levels are left out. Its PAW file is pslibrary's, regenerated with an added f projector that was set by agreement with VASP."], "caution": "The crystal's structure or ground state is in some doubt; see the notes after the results.", "structure": {"cell": {"a": 3.802}, "sites": [["Tb", "1a", 0, 0, 0], ["Mg", "1b", 0.5, 0.5, 0.5]], "relaxed_in": "r²SCAN", "starting_structure": "a measured one from the Crystallography Open Database"}, "values": {"filled_shells": {"Tb 5d": {"electrons_per_atom": 2.6, "centre_eV": -1.11, "lower_mark_eV": -2.8, "upper_mark_eV": -0.1}}, "states_at_the_fermi_level_per_eV_per_atom": 1.31, "mean_states_per_eV_per_atom_in_ranges_from_the_fermi_level": {"−1.5 to 0 eV": 0.84, "−0.3 to 0 eV": 1.17, "0 to 0.3 eV": 0.98, "0 to 1.5 eV": 0.78}, "shares_at_the_fermi_level_percent": {"Tb 5d": 72, "the rest": 28}, "states_at_the_fermi_level_per_eV_per_atom_of_its_element": {"Tb 5d": 1.89}}, "ground_state": {"method": "r²SCAN", "program": "our DFT code", "energy_above_hull_meV_per_atom": 0, "magnetic_order_without_4f_moments": "none"}, "notes_on_the_results": {"notes": ["Within 1.5 eV of the Fermi level the density of states, per eV and atom and averaged over about 0.1 eV, is highest (1.37) at −0.05 eV. It stays above half of that from −0.42 to +0.33 eV. Within 1.5 eV of the Fermi level it is lowest (0.35) at +0.80 eV.", "The remaining notes are on the crystal's structure and ground state.", "Learned potentials relaxed some other structures of this formula and put them higher, and DFT didn't calculate them, so one may still be lower."]}, "run_times": {"this_property": ["Our DFT code, r²SCAN single point with density of states (2 atoms, 9×9×9 k-mesh, 17×17×17 k-mesh for the density of states): 4 s on 4 vCPUs (AMD EPYC)."]}}